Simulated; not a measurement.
{"formula": "CdO", "space_group": "Fm-3m", "property": "relaxed structure and ground state", "method": {"name": "vdW-DF2", "program": "VASP 6.6.1", "in_general": "The crystal is relaxed with density functional theory in VASP, a plane-wave PAW code, using vdW-DF2, a nonlocal van der Waals functional, with spin. DFT starts from a learned potential's guess (PET-MAD or PET-OMat) where that lies near the starting structure, and from the starting structure too where the guess goes far. A few collinear magnetic orders are tried wherever a moment survives, and the relaxation keeps the starting symmetry unless such an order lowers it. All this is at 0 K, for perfectly ordered crystals, without zero-point energy, spin–orbit coupling or a Hubbard U. VASP gives the energies, forces and stresses, and our own optimiser moves the atoms and the cell, with the stress corrected for the finite cutoff."}, "values": {"volume_Å3_per_atom": 14.41, "density_g_per_cm3": 7.4, "formation_energy_eV_per_atom": -1.198, "band_gap_eV": 0.0, "magnetic_order": "none"}, "structure": {"cell": {"a": 4.867}, "sites": [["Cd", "4a", 0, 0, 0], ["O", "4b", 0.5, 0.5, 0.5]], "relaxed_in": "vdW-DF2", "starting_structure": "a measured one from the Crystallography Open Database", "before_relaxation": {"space_group": "Fm-3m", "cell": {"a": 4.696}, "sites": [["Cd", "4a", 0, 0, 0], ["O", "4b", 0.5, 0.5, 0.5]]}}, "measured": ["Measured at an unlisted temperature: a = 4.696 Å (Zhang, Physics and Chemistry of Minerals, 1999; COD 9006671). The relaxed volume is 11.3% larger."], "notes_on_the_results": {"notes": ["Relaxed CdO: space group Fm-3m, 2 atoms in the primitive cell, 14.41 Å³ per atom, 7.40 g/cm³", "Neighbours: Cd has 6 O at 2.43 Å [CdO₆ octahedron]. O has 6 Cd at 2.43 Å. The shortest Cd–Cd distance is 3.44 Å.", "Formation energy: −1.198 eV per atom, from hcp Cd (space group P6_3/mmc) and O₂ molecules.", "Magnetism: no moments. No lower state came from starting with parallel spins.", "Band gap (vdW-DF2): none, as the valence and conduction bands overlap, by at least 0.49 eV. The density of states at the Fermi level, averaged over about 0.1 eV, is 0.05 per eV per atom."]}, "run_times": {"this_calculation": ["VASP, vdW-DF2 single point, 3 runs (2 atoms, light settings): from 12 s (6×6×6 k-mesh, spin-polarised) to 17 s (432 k-points, spin-polarised) on 16 vCPUs (AMD EPYC), summing to 44 s.", "The learned potential PET-OMat, finite-difference Hessian to precondition DFT's relaxation, 2 runs (2 atoms): 7 to 8 s each on 4 vCPUs (AMD EPYC).", "VASP, vdW-DF2 relaxation, 2 runs (2 atoms, 3 steps): 32 s (12×12×12 k-mesh) and 42 s (16×16×16 k-mesh) on 16 vCPUs.", "VASP, vdW-DF2 single point with band energies (2 atoms, 12×12×12 k-mesh, bands at 543 k-points): 34 s on 16 vCPUs (AMD EPYC).", "Together these used 42 vCPU-minutes."]}}